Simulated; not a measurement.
{"formula": "GaTe", "space_group": "C2/m", "property": "the optical frequencies, with the atoms that move in each", "method": {"name": "lattice dynamics at Γ, starting from the crystal as relaxed in HSE06", "program": "our DFT code", "run_in": "HSE06", "as_run": ["Our DFT code calculated the vibrations at Γ by perturbation theory in HSE06, for the relaxed crystal. The force constants come from a coarser k-mesh than usual, and are corrected by the change that r²SCAN shows between the two."], "in_general": "The harmonic frequencies at the zone centre of the primitive cell are calculated in the ground state's own method and magnetic order, for a metal or an insulator. They leave out the longitudinal shift, anharmonicity and the rest of the zone, so they can't show that a crystal is stable. Against 15 or more crystals' measurements, r²SCAN's and HSE06's highest frequency was typically 2 or 3% off, more if soft. Our DFT code gives the force constants, or VASP the forces on displaced atoms, from which our own scripts take them. The scripts impose the crystal's symmetry and the acoustic sum rule, and find the modes."}, "notes": ["Our DFT code calculated the vibrations at Γ by perturbation theory in HSE06, for the relaxed crystal. The force constants come from a coarser k-mesh than usual, and are corrected by the change that r²SCAN shows between the two."], "values": {"lowest_optical_vibration_at_Γ_in_cm⁻¹": 40, "highest_vibration_at_Γ_without_the_longitudinal_shift_in_cm⁻¹": 284}, "structure": {"cell": {"a": 18.745, "b": 4.11, "c": 11.027, "beta": 109.32}, "sites": [["Ga", "4i", 0.0621, 0, 0.0847], ["Ga", "4i", 0.2641, 0, 0.6938], ["Ga", "4i", 0.3589, 0, 0.5862], ["Te", "4i", 0.0474, 0, 0.3196], ["Te", "4i", 0.3313, 0, 0.3342], ["Te", "4i", 0.3513, 0, 0.9395]], "relaxed_in": "HSE06", "starting_structure": "a measured one from the Crystallography Open Database"}, "notes_on_the_results": {"notes": ["Optical vibrations at Γ in cm⁻¹, each with the element that has the largest share of its kinetic energy: 40 (66% Te), 43 (65% Te), 44 (62% Te), 53 (70% Te), 53 (64% Te), 56 (63% Te), 65 (69% Te), 66 (65% Te), 69 (63% Te), 73 (58% Te), 88 (82% Te), 93 (60% Te), 106 (93% Te), 111 (92% Te), 114 (96% Te), 143 (50% Te), 151 (57% Te), 161 (57% Ga), 162 (65% Ga), 165 (63% Ga), 167 (64% Ga), 169 (64% Ga), 174 (64% Ga), 174 (65% Ga), 177 (71% Ga), 198 (72% Ga), 207 (69% Ga), 211 (77% Ga), 214 (73% Ga), 216 (81% Ga), 266 (96% Ga), 275 (95% Ga), 284 (93% Ga). In a polar crystal these are the transverse frequencies.", "Each element's frequency in cm⁻¹, if one of its atoms moved in every primitive cell, all in step, with the other atoms held, as a root mean square over sites and directions: Ga 177 and Te 115. The root mean square of all the frequencies at Γ, with the three acoustic ones as zero, is 149 cm⁻¹."]}, "run_times": {"this_calculation": ["Our DFT code, HSE06 DFPT Γ-point phonons with their ground state (12 atoms, 15 k-points): 31 min on 32 vCPUs (Intel Xeon).", "Our DFT code, r²SCAN DFPT Γ-point phonons with their ground state, 2 runs (12 atoms): 8.9 min (15 k-points) and 20 min (60 k-points) on 16 vCPUs.", "Together these used 24 vCPU-hours."]}}